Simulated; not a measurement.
{"formula": "SrNiIrSi2", "space_group": "I-4m2", "property": "relaxed structure and formation energy", "method": {"name": "r²SCAN", "program": "dft", "known_error": "On magnetic metals in our tests, it missed measured formation enthalpies by 0.08 eV per atom and volumes by 2% on average. Its competing phases and elements may have used any of our builds. Put on one zero, their energies agreed within 0.13 meV per atom in nine of ten, but about one magnetic run in fifty ended in another state."}, "notes": ["A learned potential took the relaxation's first steps, and DFT finished it. No distortion of lower symmetry was looked for, except any that an order of spins or orbitals brings, so the crystal may be unstable against one.", "The values with spin–orbit coupling rest on a further run, with no atom moved and the spins started along c. All the others leave it out.", "The hull is built from a list of measured and predicted phases of these elements, in the same method. Most of those were relaxed by a learned potential and then loosely by DFT, which in a few left the potential's cell as it was.", "In our tests the cohesive energies of 22 transition metals missed by 0.4 eV per atom on average, and a compound carries its elements' errors in proportion.", "The states at the Fermi level are averaged over about 0.1 eV.", "The formation energy is relative to fcc Sr (ferromagnetic in r²SCAN, unlike the real metal; the moments lower that metal by about 8 meV per Sr atom), ferromagnetic fcc Ni, fcc Ir and diamond Si.", "Our list of phases has no other structure of this formula, so none was compared."], "caution": "Some of these results are doubtful; see the notes after them.", "structure": {"cell": {"a": 4.053, "c": 10.56}, "sites": [["Sr", "2a", 0, 0, 0], ["Ni", "2c", 0, 0.5, 0.25], ["Ir", "2d", 0, 0.5, 0.75], ["Si", "4e", 0, 0, 0.3646]], "relaxed_in": "r²SCAN", "before_relaxation": {"source": "a calculated one from the Alexandria database", "space_group": "I-4m2", "cell": {"a": 4.1, "c": 10.473}, "sites": [["Sr", "2a", 0, 0, 0], ["Ni", "2c", 0, 0.5, 0.25], ["Ir", "2d", 0, 0.5, 0.75], ["Si", "4e", 0, 0, 0.3659]]}}, "values": {"formation_energy_eV_per_atom": -0.73, "energy_above_hull_meV_per_atom": 42, "cohesive_energy_eV_per_atom": 5.31, "band_gap_eV": 0.0, "states_at_fermi_level_per_eV_per_atom": 0.48, "unenhanced_sommerfeld_coefficient_mJ_per_K2_per_mol_of_atoms": 1.13, "density_g_per_cm3": 7.56, "volume_Å3_per_atom": 17.35, "magnetic_order": "antiferromagnetic", "kind_of_order_is_decided_in_this_method": false, "net_moment_μB_per_formula_unit": 0.0, "formation_energy_with_spin_orbit_eV_per_atom": -0.724, "band_gap_with_spin_orbit_eV": 0.0, "states_at_fermi_level_with_spin_orbit_per_eV_per_atom": 0.47, "dimensions_of_bonding": 3, "is_polar": false, "nearest_neighbours_Å": {"Ir–Si": 2.36, "Ni–Si": 2.36, "Sr–Si": 3.2}, "neighbours": {"Sr": "8 Si at 3.20 Å, 4 Ni at 3.33 Å and 4 Ir at 3.33 Å", "Ni": "4 Si at 2.36 Å, 4 Ir at 2.87 Å and 4 Sr at 3.33 Å", "Ir": "4 Si at 2.36 Å, 4 Ni at 2.87 Å and 4 Sr at 3.33 Å", "Si": "2 Ni at 2.36 Å, 2 Ir at 2.36 Å, 1 Si at 2.86 Å and 4 Sr at 3.20 Å"}, "lowest_mixture_of_other_formulas": [{"formula": "SrIr2Si2", "space_group": "I4/mmm", "share_of_atoms": 0.5, "formation_energy_eV_per_atom": -0.959, "structure_is_by_analogy": true}, {"formula": "SrNi2Si2", "space_group": "Cmcm", "share_of_atoms": 0.5, "formation_energy_eV_per_atom": -0.585, "structure_is_by_analogy": true}], "energy_above_that_mixture_meV_per_atom": 42}, "notes_on_the_results": {"notes": ["The magnetic order is undecided, since the lowest states are too close to rank with confidence. DFT often gives a metal weak moments that the real one lacks, so this one's may not be real."]}, "run_times": {"relaxation_and_ground_state": ["The learned potential PET-OMat, first guess at the structure, which DFT may not use (5 atoms): 7 s on 4 vCPUs (Intel Xeon).", "r²SCAN single point, 9 runs: from 8 s (5 atoms, 400 k-points, light settings) to 36 s (10 atoms, 486 k-points, spin-polarised) on 4 vCPUs (AMD EPYC), summing to 2.7 min.", "r²SCAN relaxation (5 atoms, 512 k-points, spin-polarised, 5 steps): 24 s on 4 vCPUs (AMD EPYC).", "r²SCAN relaxation, 2 runs (spin-polarised, 6 steps): 18 s (5 atoms, 972 k-points) and 37 s (10 atoms, 486 k-points) on 16 vCPUs (AMD EPYC).", "r²SCAN single point (10 atoms, 288 k-points, spin-polarised, light settings): 28 s on 16 vCPUs (AMD EPYC).", "r²SCAN single point with band energies (10 atoms, 486 k-points, bands at 126 k-points, spin-polarised): 22 s on 16 vCPUs (AMD EPYC).", "r²SCAN single point with density of states, 2 runs (10 atoms, 147 k-points, 1,176-point k-mesh for the density of states, spin-polarised): 13 s each on 16 vCPUs (AMD EPYC).", "r²SCAN+SOC single point with density of states (10 atoms, 147 k-points, 1,176-point k-mesh for the density of states): 33 s on 16 vCPUs (AMD EPYC).", "Together these used 57 vCPU-minutes."]}}